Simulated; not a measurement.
{"formula": "Al3AsSe3", "space_group": "Cm", "property": "lattice thermal conductivity", "of": {"temperature_K": 600}, "method": {"name": "the phonons' Boltzmann equation with three-phonon, four-phonon and isotope scattering, and wave-like tunnelling between branches, on forces from r²SCAN+rVV10", "program": "The DFT code, phono3py 4.13 and FourPhonon 1.3, with our own scripts for the force constants", "known_error": "In our test of r²SCAN near 300 K on 44 crystals that are bonded in three dimensions, it lay typically 13% above single crystals' measured values and 50% above polycrystals', and one in ten was off by a factor of 2."}, "notes": ["The crystal is taken as perfectly ordered, and any mixing of its elements on one kind of site, as in a solid solution, would usually lower the conductivity, and greatly if their masses differ widely.", "The conductivity is a mean over directions, for the perfect lattice as it is at 0 K, whether or not that survives to this temperature.", "The force constants were fitted to the forces in 206 randomly displaced supercells, with Born charges found by perturbation theory with r²SCAN.", "The strongest bonds set the cubic forces' share, which says little of a loosely held atom.", "The carriers' medians are weighted by the heat that each mode carries, and that of the free path needn't be the product of the other two. These medians follow whichever modes still carry the heat, so more scattering can raise them.", "The carriers' speed along a direction is only its part that way, and the figures that name no direction are of the mean.", "Branches are counted from the lowest at each wavevector.", "The phonons' mesh has 1,530 wavevectors, and a listed mode's share of the heat is that of all its equivalent wavevectors together. The modes nearest Γ also stand for the longer waves that the mesh misses, so their shares, and those of the lowest frequencies, depend on the mesh. The four-phonon rates are sampled at random, so the lifetime and share of a mode that is scattered mostly that way can be far off.", "Tunnelling between branches is in the conductivity, and is left out of the shares of the heat and of the medians.", "An element's sites are numbered in the order in which the structure lists them.", "Wavevectors q are in the reciprocal axes of the conventional cell.", "The remaining notes are on the crystal's structure and ground state.", "The gap in r²SCAN+rVV10 is typically 20 to 30% too narrow, by our tests."], "values": {"conductivity_W_per_m_K": 5.0, "conductivity_by_axis_W_per_m_K": {"a": 4.1, "b": 7.3, "c": 3.8}, "principal_conductivities_W_per_m_K": [3.5, 4.3, 7.3], "isotopically_pure_conductivity_W_per_m_K": 5.1, "conductivity_in_100_nm_grains_W_per_m_K": 3.5, "conductivity_by_axis_within_one_100_nm_grain_W_per_m_K": {"a": 2.6, "b": 5.5, "c": 2.5}, "frequency_below_which_heat_is_carried_in_100_nm_grains_cm-1": {"50%": 68, "90%": 127}, "percent_of_heat_by_the_lowest_three_branches_in_100_nm_grains": 57, "lattice_thermal_diffusivity_mm2_per_s": 3.0, "isochoric_heat_capacity_MJ_per_m3_K": 1.66, "heat_carriers": {"median_free_path_nm": 29, "median_speed_km_per_s": 2.2, "median_lifetime_ps": 13, "percent_of_heat_capacity_that_carries_half_the_heat": 2.0}, "heat_carriers_along_the_best_direction": {"median_speed_km_per_s": 1.7, "median_lifetime_ps": 8.6, "percent_of_heat_capacity_that_carries_half_the_heat": 2.7}, "heat_carriers_along_the_worst_direction": {"median_speed_km_per_s": 1.6, "median_lifetime_ps": 20, "percent_of_heat_capacity_that_carries_half_the_heat": 0.5}, "frequency_below_which_heat_is_carried_cm-1": {"50%": 52, "90%": 118}, "percent_of_heat_by_frequency_cm-1": {"0 to 20": 8, "20 to 40": 28, "40 to 60": 21, "60 to 80": 14, "80 to 100": 10, "100 to 120": 9, "120 to 140": 5, "over 140": 4}, "percent_of_heat_by_branch": {"1": 27, "2": 24, "3": 16, "4": 6, "5": 5, "6": 5, "7 to 21": 16}, "modes_that_carry_the_most_heat": [{"branch": 3, "at": "q = (1/5, 0, 0)", "equivalent_wavevectors": 2, "frequency_cm-1": 26, "speed_km_per_s": 4.9, "lifetime_ps": 46, "percent_of_heat": 1.3}, {"branch": 1, "at": "q = (1/5, 1/17, 0)", "equivalent_wavevectors": 4, "frequency_cm-1": 17, "speed_km_per_s": 2.8, "lifetime_ps": 82, "percent_of_heat": 1.3}, {"branch": 2, "at": "q = (1/5, 1/17, 0)", "equivalent_wavevectors": 4, "frequency_cm-1": 24, "speed_km_per_s": 3.3, "lifetime_ps": 54, "percent_of_heat": 1.2}, {"branch": 3, "at": "q = (0, 0, 1/9)", "equivalent_wavevectors": 2, "frequency_cm-1": 26, "speed_km_per_s": 4.6, "lifetime_ps": 42, "percent_of_heat": 1.2}, {"branch": 3, "at": "q = (1/5, 1/17, 0)", "equivalent_wavevectors": 4, "frequency_cm-1": 32, "speed_km_per_s": 4.3, "lifetime_ps": 30, "percent_of_heat": 1.1}, {"branch": 3, "at": "q = (0, 1/17, 0)", "equivalent_wavevectors": 2, "frequency_cm-1": 26, "speed_km_per_s": 5.0, "lifetime_ps": 38, "percent_of_heat": 1.1}, {"branch": 1, "at": "q = (0, 0, 1/9)", "equivalent_wavevectors": 2, "frequency_cm-1": 13, "speed_km_per_s": 2.4, "lifetime_ps": 140, "percent_of_heat": 1.1}, {"branch": 2, "at": "q = (0, 1/17, 0)", "equivalent_wavevectors": 2, "frequency_cm-1": 16, "speed_km_per_s": 3.1, "lifetime_ps": 94, "percent_of_heat": 1.1}], "heat_capacity_weighted_anharmonic_linewidth_percent_of_frequency": 1.6, "cubic_forces_at_classical_thermal_displacements_percent_of_harmonic": 24, "four_phonon_percent_of_heat_carrying_phonons_scattering": 21, "tunnelling_percent_of_conductivity": 2}, "structure": {"cell": {"a": 12.987, "b": 3.879, "c": 6.803, "beta": 99.13}, "sites": [["Al", "2a", 0, 0, 0], ["Al", "2a", 0.2304, 0, 0.7678], ["Al", "2a", 0.4935, 0, 0.5046], ["As", "2a", 0.4221, 0, 0.8142], ["Se", "2a", 0.1805, 0, 0.0788], ["Se", "2a", 0.6808, 0, 0.5493], ["Se", "2a", 0.9248, 0, 0.3109]], "relaxed_in": "r²SCAN+rVV10", "starting_structure": "a calculated one, made by putting other elements into a structure from the Materials Project or the Crystallography Open Database and relaxing it with the learned potential PET-OMat"}, "ground_state": {"method": "r²SCAN+rVV10", "program": "dft", "energy_above_hull_meV_per_atom": 13, "magnetic_order": "none"}, "notes_on_the_results": {"notes": ["The direction of the lowest principal value lies 32° from the normal to a and b.", "The conductivity would be 34% higher without four-phonon scattering, and 3% lower in the relaxation-time approximation.", "Our own correction for the longest sound waves, which phono3py's mesh samples poorly, gives 9% of the conductivity.", "The grains' walls are taken to scatter every phonon. The conductivity in grains includes 0.11 W/(m K) of tunnelling, which was calculated again with the walls' scattering added to the modes' widths. The values by axis within one grain include tunnelling.", "By the fitted force constants, the lowest optical mode at Γ is 53 cm⁻¹, moving the atoms mostly along b, with 82% of its kinetic energy on Se (71% on Se1 and 11% on Se3) and 11% on As; and the lowest mode of the waves that double the cell, at the zone-boundary point q = (1, 0, 0), is 44 cm⁻¹, moving the atoms mostly along b, with 86% of its kinetic energy on Se (70% on Se1). A mode can be low because its atoms are heavy, so these shares needn't show which atom is held most loosely.", "A separate calculation of its harmonic spectrum, by frozen waves, found no imaginary mode at its own wavevectors."]}, "run_times": {"this_property": ["Drawing of randomly displaced supercells: 1 s on 4 vCPUs (AMD EPYC).", "r²SCAN+rVV10 single point, 170 runs: from 5 s (21 atoms, 18 k-points) to 25 s (35 atoms, 3×3×3 k-mesh) on 16 vCPUs, summing to 30 min.", "r²SCAN+rVV10 single point, 40 runs: from 12 s (21 atoms, 12 k-points) to 21 s (28 atoms, 2×2×2 k-mesh) on 4 vCPUs (AMD EPYC), summing to 10 min.", "r²SCAN DFPT permittivity and Born charges with their ground state (7 atoms, 96 k-points, 432-point k-mesh for the density and further k-points of its own for the field's response): 39 s on 16 vCPUs (AMD EPYC).", "phono3py and FourPhonon, phonon Boltzmann transport with three-phonon scattering and randomly sampled four-phonon processes, after a fit of force constants to given forces (7 atoms, 1,530 three-phonon q-points): 6.8 min on 16 vCPUs (AMD EPYC).", "Together these used 11 vCPU-hours."]}}